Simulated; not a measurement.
{"property": "capture of carriers at a defect's level", "host": "rutile TiO₂", "formula": "TiO2", "space_group": "P4_2/mnm", "defect": "Ta on a site of Ti", "symbol": "Ta_Ti", "level": "(+1/0)", "series": ["Capture at the levels of Ta_Ti in rutile TiO₂", "Capture at the (+1/0) level of Ta_Ti in rutile TiO₂, alone and with a neighbouring defect", "Capture at the (+1/0) level of defects on a site of Ti in rutile TiO₂", "Capture at the (+1/0) level of Ta on a cation's site, in several hosts"], "method": "Every value is calculated by DFT, and not measured, in our plane-wave PAW DFT code. Each is under its method's name: the screened hybrid HSE06; DD-r²SCAN, which is r²SCAN with a share of 1/ε∞ = 0.143 of unscreened exact exchange; the middle-range hybrid HISS; or plain r²SCAN, whose gap is too narrow. The cell has 144 sites, on r²SCAN's lattice, with one mean-value k-point and smooth cutoffs centred on 510 eV (HSE06 and HISS) and 540 eV (DD-r²SCAN and r²SCAN). Each charge's start came from a search of many sites, shapes and spins in r²SCAN and HSE06. HSE06 relaxed those starts. To find two states that a downhill path joins, one charge's structure is then given the other charge and relaxed. Each method relaxed both states at those spins, and followed each along the line through the minima, with closed shells kept unpolarised. Lower electronic states were searched for at both minima's structures, and not at the other points. The points take a looser SCF tolerance than the default, which moved a test's energy by under 0.2 meV. Where the carrier leaves its orbital on the defect, the difference of the two curves is extended as a straight line. Levels have Kumagai and Oba's correction (Phys. Rev. B 89, 195205), and count from that method's own band edges. The ions beyond the cell are added, as a second vibration that a point charge displaces, to the relaxation energies, Huang–Rhys factors, light, barriers and cross-sections. Cross-sections follow Alkauskas, Yan and Van de Walle (Phys. Rev. B 90, 075202), on each method's anharmonic curves. All take HSE06's electron–phonon coupling with the bands within 26 meV of the edge, uncorrected for the cell's charge, and a point charge's Sommerfeld factor at HSE06's harmonic mean mass. That analysis is by our own code. There is no spin–orbit coupling, dispersion term, vibrational entropy or narrowing of the gap by vibrations.", "lab_check": {"result": "This kind missed most of the marks that were set before it was compared with measurements. Only its levels passed. The figures are HSE06's, mostly for Si, Ge and GaN, and no gate oxide or silicon nitride was checked.", "levels": "Passed in HSE06 and DD-r²SCAN, and missed in the other two. 55 of 57 were found, and missed by 0.13 eV on average (10% of the gap), and by up to 0.67. DD-r²SCAN's missed by 0.13, HISS's by 0.18 and r²SCAN's by 0.28. Differences within a host missed by 0.14 eV, which is 90% of their mean size, though those over 0.2 eV had the right sign in 93% of pairs. The only three in oxides (Ga₂O₃ and ZnO) were all about 0.4 eV too shallow (34 to 71% of their depth). HSE06's gaps of GaN and AlN are 8% too narrow, and the other hybrids' 5 to 16% too wide. Oxides' gaps may be further off.", "relaxation_energies": "Missed. 20 were too large by 0.17 eV on average (53% of the measured mean), as an offset and not a factor, and the other hybrids' were larger still. In GaN about 0.07 eV of that comes from how the measured ones are defined. Changes within a host were good to 28%, and those over 0.1 eV had the right sign in 96% of pairs. Ten phonon energies were 37% too low, largely as they leave out the ions beyond the cell.", "light": "Missed. All 16 energies were too low, by 0.45 eV on average (17%; DD-r²SCAN's missed by 12% and HISS's by 11%) and by up to 1.3 in ZnO, though changes over 0.2 eV within a host all had the right sign. Ten widths in GaN were within 11% on average, but their order was unreliable.", "cross_sections": "Missed badly. 30 of 44 got a value. The 16 that release under three times their relaxation energy were off by a median factor of 10, and by up to 10⁵. The other 14 were off by a median factor of about 6,000, and by up to 10¹⁰ or more, nearly all too low, as were all 7 at attractive centres.", "barriers": "Missed. The cross-sections' own had a value for only 11, which missed by 0.02 eV on average, or as much as their size. Of the 16 classical barriers on the curves, 8 were under 0.1 eV, and the rest were 0.12 to 2.3 eV. So a high barrier or a small cross-section here doesn't show that the real capture is slow."}, "known_error": "A random sample, of 69 levels of 25 defects, was repeated in HSE06 in a cell about twice as large, at one k-point. In gaps over 2 eV the levels moved by 0.3% of the gap on average, the relaxation energies by 1.5% of their mean and the barriers by 5% of theirs. In narrower gaps those were 1.3%, 7% and 27%, the last mostly in a few cases. Cross-sections typically moved under twofold, but at worst by over 10⁵ (in Ge). By the later, fuller set of those repeats, about one in nine distances between the minima, and one in seven Huang–Rhys factors, moved by 10% or more. Searching 26 crossings in all coordinates changed their barriers by about 20% of their mean, and lowered 5 by over 0.1 eV. In a small cell, VASP's HSE06 repeated 172 sums of the two relaxation energies to 0.3% of their mean in the wider gaps, and to 0.5% in the narrower. In one more it ended in another electronic state, and was 55% higher. A barrier that rests on an extended curve is rough. Searching 47 defects again, with three times the random moves, found a state that was over 0.1 eV lower at 5 of their 154 stable charges (3%), all in oxides.", "definitions": "Q is the mass-weighted distance along the straight line from the higher charge's minimum (x = 0) to the lower's (x = 1). A charge's relaxation energy is its energy at the other's structure above its own minimum. Its phonon energy is from the cell's curvature along Q about that minimum, and its Huang–Rhys factor counts the phonons in its relaxation. A barrier on the curves is the least classical energy at which the two states meet, with the carrier at its band's edge. Tunnelling or a crossing off the line can make a real activation energy far lower, and a repulsive centre's field adds to it. Marcus's is (released − λ)²/4λ, for the mean relaxation energy λ, where the two are within twofold. A capture is inverted if it releases more than the final charge's relaxation energy. Light's energies are vertical ones, between the level and that band's edge. They're given where they lie in the gap and both charges keep the carrier on the defect, and don't show that it glows. A width is at half height, for a Gaussian. It takes one vibration along the line for all those in the cell, and so is narrower than they would give wherever soft and stiff ones both take part. A cross-section is for direct capture by many phonons alone, into one final structure, and is the coefficient over √(3kT/m), with the density-of-states mass. It leaves out capture through excited or hydrogen-like states, other vibrations, Auger capture and light, so a real one can be far larger. The carrier is taken to be in its band, though many oxides trap holes by themselves. A host's atom between the sites, with an empty site beside it, has sometimes just swung aside by about 1 Å, with its bonds whole. A small v is a vacancy.", "notes_with_values_in_HSE06_unless_they_name_another_method": ["This host has a very soft polar vibration, so its values depend more than most on the cell and the lattice.", "In this host HSE06 traps a hole with no defect, about 0.23 eV from its band's edge, and an electron about 0.21 eV from its own. So a defect binds one only by as much as its level is deeper than that."], "band_gap_eV": {"HSE06": 3.42, "DD-r²SCAN": 3.47, "HISS": 4.16, "r²SCAN": 2.22}, "level_above_valence_band_eV": {"HSE06": 3.13, "DD-r²SCAN": 3.16, "HISS": 3.41}, "distance_between_the_minima_u½Å": {"HSE06": 1.63, "DD-r²SCAN": 1.52, "HISS": 1.31}, "longest_move_of_an_atom_Å": {"HSE06": 0.09, "DD-r²SCAN": 0.08, "HISS": 0.11}, "part_of_each_relaxation_energy_from_ions_beyond_the_cell_eV": 0.26, "states": [{"charge": 1, "net_spin_μB": 0, "structure_in_HSE06": "One Ta lies on a 6-fold site of Ti, with 6 O at 1.96 to 1.99 Å.", "relaxation_energy_eV": {"HSE06": 0.89, "DD-r²SCAN": 0.79, "HISS": 1.1}, "phonon_energy_meV": {"HSE06": 46, "DD-r²SCAN": 45, "HISS": 66}, "Huang_Rhys_factor": {"HSE06": 16.0, "DD-r²SCAN": 15.0, "HISS": 15.0}}, {"charge": 0, "net_spin_μB": 1, "structure_in_HSE06": "One Ta lies on a 6-fold site of Ti, with 6 O at 1.96 to 2.00 Å.", "relaxation_is_a_rough_one_from_an_extended_curve_in": "HSE06, DD-r²SCAN and HISS", "relaxation_energy_eV": {"HSE06": 0.73, "DD-r²SCAN": 0.58, "HISS": 1.03}, "phonon_energy_meV": {"HSE06": 40, "DD-r²SCAN": 37, "HISS": 62}, "Huang_Rhys_factor": {"HSE06": 14.0, "DD-r²SCAN": 12.0, "HISS": 15.0}}], "electron_capture": {"reaction": "Ta_Ti(+1) + e⁻ → Ta_Ti(0)", "centre": "attractive", "energy_released_eV": {"HSE06": 0.29, "DD-r²SCAN": 0.32, "HISS": 0.74}, "barrier_rests_on_an_extended_curve_in": "HSE06, DD-r²SCAN and HISS", "barrier_on_the_curves_eV": {"HSE06": 0.07, "DD-r²SCAN": 0.03, "HISS": 0.02}, "Marcus's_barrier_eV": {"HSE06": 0.08, "DD-r²SCAN": 0.05, "HISS": 0.02}, "absorbed_light_that_frees_the_carrier_eV": {"HSE06": 1.18, "DD-r²SCAN": 1.11, "HISS": 1.84}, "doubts_on_the_cross_section": "An attractive centre often captures much faster through its hydrogen-like states.", "direct_multiphonon_cross_section_at_300_K_cm²": {"HSE06": 5.9e-16, "DD-r²SCAN": 2.3e-15, "HISS": 1.8e-15}, "its_range_among_the_hybrids_in_decades": 0.6, "in_HSE06": {"coupling_eV_per_u½Å": 0.033, "coupling_taken_at": "Ta_Ti(0)", "Sommerfeld_factor_at_300_K": 1.1, "coefficient_at_300_K_cm³_per_s": 7.3e-09, "cross_section_cm²": {"150 K": 6.2e-16, "450 K": 6.4e-16}, "its_activation_energy_near_300_K_eV": 0.0}}, "hole_capture": {"reaction": "Ta_Ti(0) + h⁺ → Ta_Ti(+1)", "centre": "neutral", "energy_released_eV": {"HSE06": 3.13, "DD-r²SCAN": 3.16, "HISS": 3.41}, "Marcus's_barrier_eV": {"HSE06": 1.67, "DD-r²SCAN": 2.22, "HISS": 1.3}, "emitted_light_eV": {"HSE06": 2.24, "DD-r²SCAN": 2.37, "HISS": 2.32}, "its_width_at_0_K_eV": {"HSE06": 0.55, "DD-r²SCAN": 0.53, "HISS": 0.65}, "doubts_on_the_cross_section": "In HSE06 the capture releases over three times its relaxation energy, where one vibration gives far too little, and other routes usually take over. The coupling along the line is very weak, as it is where symmetry forbids it, so other vibrations, or a band just past the edge, may carry the capture.", "direct_multiphonon_cross_section_at_300_K_cm²": {"HSE06": "under 1e-24", "DD-r²SCAN": "under 1e-24", "HISS": "under 1e-24"}, "in_HSE06": {"coupling_eV_per_u½Å": 0.0001, "coupling_taken_at": "Ta_Ti(0)", "Sommerfeld_factor_at_300_K": 1.0}}, "agreement_between_methods": {"the_level_lies": {"in the gap's upper half": "HSE06, DD-r²SCAN and HISS"}, "the_lower_barrier_on_the_curves_is": {"the electron's": "HSE06, DD-r²SCAN and HISS"}, "the_electron's_capture_is": {"not inverted": "HSE06, DD-r²SCAN and HISS"}, "the_hole's_capture_is": {"inverted": "HSE06, DD-r²SCAN and HISS"}, "range_of_λ_among_the_hybrids_as_percent_of_its_mean": 44}, "atoms_in_HSE06": {"orbital_that_takes_the_carrier": "By Löwdin's projections at x = 0.5 and one k-point, which can make like atoms differ, it has 53% on Ti4 (mostly d), 9% on Ti1 (mostly d) and 9% on Ti2 (mostly d), and 94% on the half of the atoms that is furthest from the defect.", "bonds_and_near_distances_that_change_most_Å_from_+1_to_0": ["Ti4–O9 1.931 → 2.029", "Ti4–O7 1.935 → 2.029", "O9–Ti3 2.026 → 1.936", "Ti4–O10 1.951 → 2.030", "Ti4–O8 1.953 → 2.029", "Ti4–O11 1.928 → 2.003"], "columns": "atom | place at x = 0, in Å from the defect's middle | move to x = 1, in Å | moments at x = 0 and 1, in μB | Bader charges likewise", "nearest_atoms": ["Ta1 | 0.00 0.00 0.00 | 0.00 0.00 0.00 | 0.00 0.00 | 3.13 3.12", "O1 | 0.90 0.90 -1.49 | 0.00 0.00 0.01 | 0.00 0.00 | -1.27 -1.27", "O2 | 0.90 0.90 1.49 | 0.00 0.00 -0.01 | 0.00 0.00 | -1.27 -1.28", "O3 | -0.91 -0.91 -1.49 | 0.00 0.00 0.01 | 0.00 0.00 | -1.27 -1.28", "O4 | -0.91 -0.91 1.50 | 0.00 0.00 -0.01 | 0.00 0.00 | -1.27 -1.28", "Ti1 | -0.02 0.02 5.95 | 0.01 -0.02 0.05 | 0.00 0.07 | 2.46 2.42", "Ti2 | 0.01 -0.04 11.77 | -0.01 0.03 -0.04 | 0.00 0.07 | 2.46 2.42", "Ti3 | 2.33 2.31 7.39 | -0.02 -0.03 0.01 | 0.00 0.02 | 2.46 2.46", "O7 | 0.89 0.88 10.34 | 0.04 0.04 0.07 | 0.00 0.01 | -1.22 -1.23", "O8 | -0.89 -0.90 10.34 | -0.04 -0.04 0.07 | 0.00 0.01 | -1.22 -1.23", "O9 | 0.89 0.89 7.38 | 0.04 0.04 -0.07 | 0.00 0.01 | -1.22 -1.23", "O10 | -0.90 -0.90 7.38 | -0.04 -0.04 -0.07 | 0.00 0.01 | -1.22 -1.23", "O11 | 1.40 -1.41 8.86 | 0.01 -0.01 0.00 | 0.00 0.00 | -1.23 -1.24", "Ti4 | 0.05 -0.04 8.86 | -0.05 0.03 0.00 | 0.00 0.70 | 2.46 2.17"]}, "curves_in_HSE06": {"columns": "x | Q in u½Å | the cell's energy in eV above its own minimum, of Ta_Ti(+1) | of Ta_Ti(0). Brackets mark a point that the curve leaves out, as one charge's electrons are changing their state there or before it, and a dash one that wasn't obtained.", "points": ["-1.83 | -2.98 | 2.616 | (2.787)", "-1.37 | -2.23 | 1.414 | (1.627)", "-0.92 | -1.50 | 0.613 | (0.862)", "-0.46 | -0.75 | 0.149 | (0.423)", "0.00 | 0.00 | 0.000 | (0.258)", "0.25 | 0.41 | 0.041 | (0.208)", "0.50 | 0.81 | 0.163 | 0.113", "0.75 | 1.22 | 0.361 | 0.031", "1.00 | 1.63 | 0.632 | 0.000", "1.54 | 2.51 | 1.453 | 0.159", "2.05 | 3.33 | 2.488 | 0.605", "2.58 | 4.21 | 3.863 | 1.400", "3.15 | 5.14 | 5.609 | 2.600"]}, "host_crystal": {"primitive_cell_Å": ["0.0000 0.0000 2.9532", "4.5962 0.0000 0.0000", "0.0000 4.5962 0.0000"], "supercell_matrix": [[3, 0, 2], [-3, 2, 0], [-3, 0, 2]], "nearest_image_Å": 12.8, "means_over_directions_in_r²SCAN": {"optical_permittivity": 7.0, "static_permittivity": 562.0, "mean_longitudinal_optical_phonon_meV": 95}, "masses_of_one_band_and_valley_in_HSE06": {"electron": {"density_of_states": 0.89, "harmonic_mean": 0.84}, "hole": {"density_of_states": 2.6, "harmonic_mean": 2.6}}}, "notes_on_the_results": {"notes_with_values_in_HSE06_unless_they_name_another_method": ["In r²SCAN a carrier spread over the cell on relaxing, so there are no values."]}, "run_times": ["HSE06 relaxation and search for lower electronic states in our DFT code, 3 runs (144 atoms): 30 to 78 s each on one H100.", "HSE06 in our DFT code: both charges' relaxations, the points of both curves, and the searches for lower electronic states (144 atoms): 220 s on one H100.", "HSE06 relaxation of the perfect supercell, and band edges in the primitive cell, in our DFT code (144 atoms): 18 s on one H200.", "HSE06 electron–phonon couplings with the band edges in our DFT code (144 atoms): 98 s on one H100.", "DD-r²SCAN in our DFT code: both charges' relaxations, the points of both curves, and the searches for lower electronic states (144 atoms): 237 s on one H100.", "DD-r²SCAN relaxation of the perfect supercell, and band edges in the primitive cell, in our DFT code (144 atoms): 30 s on one H200.", "HISS in our DFT code: both charges' relaxations, the points of both curves, and the searches for lower electronic states (144 atoms): 304 s on one H100.", "HISS relaxation of the perfect supercell, and band edges in the primitive cell, in our DFT code (144 atoms): 29 s on one H100.", "r²SCAN in our DFT code: both charges' relaxations, the points of both curves, and the searches for lower electronic states (144 atoms): 792 s on 32 vCPUs (Intel Xeon 6975P-C).", "r²SCAN relaxation of the perfect supercell, and band edges in the primitive cell, in our DFT code (144 atoms): 14 s on 32 vCPUs (AMD EPYC)."]}